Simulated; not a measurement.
{"formula": "Y3Co4B4C3", "space_group": "I4/mmm", "property": "magnetocrystalline anisotropy and orbital moments", "method": {"name": "r²SCAN with spin–orbit coupling, in the projected form, by second variation, summed by tetrahedra, without the spins' canting", "program": "dft", "known_error": "On 20 ferromagnetic metals in our tests, given their measured structures and orders, it had the measured easy direction for 16 and the anisotropy constant within a factor of two for 10, but another order can reverse its sign. r²SCAN has no unique form for spins that can tilt. On 60 random magnets with small cells, in the DFT code but with smearing, older PAW data and coarser k-meshes, the spin–orbit part in its multicollinear form, which we trust less, differed from the projected form's by a median of 21%, and had the other sign for 6."}, "notes": ["The anisotropy is for 0 K, and includes the dipolar energy. We haven't tested the orbital moments against measurements.", "An element's sites are numbered as they come in the structure.", "The remaining notes are on the crystal's structure and ground state.", "r²SCAN puts the magnetic metals Cr, Fe and Co too low in energy beside many of their compounds, so one that has been made can seem unstable, most of all where that element is among its competing phases.", "r²SCAN can give a metal moments that are too large, or that the real one lacks, and can choose the wrong order."], "values": {"anisotropy_constant_MJ_per_m3": -0.9, "anisotropy_energy_meV_per_magnetic_atom": -0.23, "easy_plane_at_right_angles_to": "c", "direction_is_clear_of_the_k_point_error": true, "orbital_moments_μB": {"spins along c": {"Y2": 0.001, "Co": 0.041}, "spins along a": {"Y2": -0.003, "Co": 0.065}}}, "structure": {"cell": {"a": 3.52, "c": 25.98}, "sites": [["Y", "2a", 0, 0, 0], ["Y", "4e", 0, 0, 0.2986], ["Co", "8g", 0, 0.5, 0.1009], ["B", "4e", 0, 0, 0.1461], ["B", "4e", 0, 0, 0.4424], ["C", "2b", 0, 0, 0.5], ["C", "4e", 0, 0, 0.204]], "relaxed_in": "r²SCAN", "starting_structure": "a calculated one from the Open Quantum Materials Database"}, "ground_state": {"method": "r²SCAN", "program": "dft", "energy_above_hull_meV_per_atom": 58, "magnetic_order": "antiferromagnetic"}, "notes_on_the_results": {"notes": ["In the calculated order, spins are parallel out to 4.98 Å, and opposed in all of the Co–Co pairs at 5.24 Å and in none at 5.57 Å. The real crystal's pattern can be another.", "Spin–orbit coupling is added to the collinear state by second variation. In r²SCAN the spin moments within atomic spheres are Co ±1.10, B1 ±0.05, B2 ±0.05 μB.", "The spins lie in the plane at right angles to c. Along c they cost 0.226 meV per magnetic atom more, so K = −0.90 MJ/m³, to within about 0.08 from the k-points and how they are summed.", "In meV per magnetic atom, the energy along a less that along c is made of −0.162 from spin–orbit coupling in second variation with smearing, −0.041 from removing the smearing and −0.022 from the dipolar fields between the atoms (without a sample's shape). Half the change in each element's spin–orbit energy is Y −0.013, Co −0.143, B +0.000, C −0.001. That splits what two elements cause together equally between them, and would add up to the first part if second order were exact.", "Orbital moments are means over a site's atoms, projected on orthogonalised (Löwdin) atomic orbitals, in second variation, and positive where parallel to the atom's spin.", "The dipolar part is summed over the spin density of the run without spin–orbit coupling. It leaves out each atom's field on itself, taking an atom to be all the points that lie nearest to it. With touching spheres as the atoms, it would be −0.023 meV per magnetic atom, in place of −0.022.", "In its projected form, r²SCAN sees the spin density only along the direction that is being tested, so a tilt of the spins away from that direction has no exchange field. Symmetry lets the spins cant when they lie along some of these directions. The projected form leaves out the energy of that canting, which can exceed the whole anisotropy, and reverse its sign.", "The finest k-mesh has 7,776 points. The directions' energies are summed on it by tetrahedra, which have no smearing but converge more slowly with the k-mesh. The density, the spin and orbital moments and the elements' shares have a Gaussian smearing of 0.1 eV. The PAW data and the cutoff, of 561 eV, are the defaults of the DFT code."]}, "run_times": {"this_property": ["r²SCAN single point (14 atoms, 288 k-points, spin-polarised): 44 s on 4 vCPUs (Intel Xeon).", "NumPy and SciPy, dipolar sum over the spin density: 10 s on 4 vCPUs (Intel Xeon).", "r²SCAN single point with force-theorem magnetic anisotropy, continued from the converged state, 2 runs (14 atoms, 288 k-points, spin-polarised): 5.8 min (2,304-point k-mesh for the non-self-consistent bands) and 14 min (7,776-point k-mesh for the non-self-consistent bands) on 4 vCPUs (Intel Xeon).", "Together these used 84 vCPU-minutes."]}}